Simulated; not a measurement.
{"formula": "MgP4O6Cl10", "space_group": "P-1", "property": "Bader charges", "method": {"name": "r²SCAN+rVV10, with Bader's analysis of the density", "program": "our DFT code", "known_error": "In our tests on over 100 crystals, our DFT code's and VASP's mean charges of an element differed by 0.01 e in the median, and by about 0.3 e at most, in perchlorates, where our DFT code's match a calculation with all the electrons."}, "notes": ["Sites are numbered by element in the order of the structure's list, and are given only where an element's atoms differ by 0.05 e or more.", "A Bader charge is not an oxidation state: in a salt it's usually smaller, and in an alloy it also counts how the atoms share the space.", "Our own script averages the atoms' charges, and gives any maximum of the density on a bond between two like atoms of a non-metal or metalloid to those atoms.", "The remaining notes are on the crystal's structure and ground state.", "The gap in r²SCAN+rVV10 is typically 20 to 30% too narrow, by our tests."], "structure": {"cell": {"a": 9.792, "b": 10.677, "c": 11.229, "alpha": 110.49, "beta": 94.04, "gamma": 117.8}, "sites": [["Mg", "2i", 0.2421, 0.0161, 0.4456], ["P", "2i", 0.0163, 0.157, 0.4143], ["P", "2i", 0.0943, 0.2921, 0.8238], ["P", "2i", 0.3832, 0.7644, 0.3548], ["P", "2i", 0.4476, 0.1715, 0.2506], ["O", "2i", 0.0206, 0.8387, 0.3016], ["O", "2i", 0.142, 0.9632, 0.586], ["O", "2i", 0.169, 0.1699, 0.4626], ["O", "2i", 0.3072, 0.8549, 0.4085], ["O", "2i", 0.3216, 0.057, 0.2842], ["O", "2i", 0.4571, 0.1913, 0.5729], ["Cl", "2i", 0.0064, 0.87, 0.778], ["Cl", "2i", 0.0463, 0.254, 0.9813], ["Cl", "2i", 0.0453, 0.3711, 0.5106], ["Cl", "2i", 0.1025, 0.4913, 0.8578], ["Cl", "2i", 0.2319, 0.5372, 0.3168], ["Cl", "2i", 0.3174, 0.3408, 0.8357], ["Cl", "2i", 0.3422, 0.8119, 0.7099], ["Cl", "2i", 0.3896, 0.1156, 0.0574], ["Cl", "2i", 0.3889, 0.7478, 0.168], ["Cl", "2i", 0.4949, 0.3891, 0.3408]], "relaxed_in": "r²SCAN+rVV10", "starting_structure": "a measured one from the Crystallography Open Database"}, "values": {"mean_charges_e": {"Mg": 1.8, "P": 3.36, "O": -1.53, "Cl": -0.61}, "charges_of_unlike_sites_e": {"P1": 3.47, "P2": 3.25, "P3": 3.48, "P4": 3.24, "O1": -1.5, "O2": -1.54, "O3": -1.54, "O4": -1.55, "O5": -1.49, "O6": -1.55, "Cl1": -0.64, "Cl2": -0.59, "Cl3": -0.64, "Cl4": -0.59, "Cl5": -0.64, "Cl6": -0.58, "Cl7": -0.58, "Cl8": -0.59, "Cl9": -0.64, "Cl10": -0.58}, "mean_basin_volumes_Å3": {"Mg": 4.6, "P": 4.6, "O": 17.5, "Cl": 32.3}}, "ground_state": {"method": "r²SCAN+rVV10", "program": "our DFT code", "energy_above_hull_meV_per_atom": 0, "magnetic_order": "none"}, "notes_on_the_results": {"notes": ["The basins leave out 3% of the cell, where the density is under 0.001 electrons per bohr³."]}, "run_times": {"this_property": ["Our DFT code, r²SCAN+rVV10 single point with Bader charges (42 atoms, 48 k-points): 51 s on 16 vCPUs (AMD EPYC)."]}}